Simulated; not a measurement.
{"series": "The ions of Ir(hfac)(CO)ₙ, in the gas", "what_changes": "the number of CO ligands, n", "about": "These values are gathered from the members' own records, and the series may have further members that aren't given here. A pair of members is compared in the methods that have both. The methods disagree on it if two put it in opposite orders, each by more than any stated margin, and it's otherwise too close to tell if one is within that margin. Signs are counted likewise. A percentage is null where the mean size is within the margin. Agreement between methods doesn't show that they're right.", "quantities": [{"quantity": "the vertical ionisation energy, in eV", "methods_and_checks": ["Single points in PySCF, in a triple-zeta basis with diffuse functions (quadruple zeta for CCSD(T)), on ωB97X-D3(BJ) structures, with a shared spin–orbit shift and, unless the value is vertical, zero-point energy. A member may never have been made. The check that follows covers only the members that are marked as within it. On 24 measured vertical ionisation energies of transition metals' compounds (d⁰ and d¹⁰ halides and oxides, metallocenes and two carbonyls), ωB97M-V is off by a mean of 0.22 eV (2.3%), which passes the limit of 5% that was set beforehand, as do its trends."], "members": [{"member": "Ir(hfac)", "ωB97M-V": 7.87, "PBE0-D3(BJ)": 7.94, "r²SCAN-D4": 8.0, "B2GP-PLYP-D3(BJ)": 8.14}, {"member": "Ir(hfac)(CO)", "ωB97M-V": 8.39, "PBE0-D3(BJ)": 8.44, "r²SCAN-D4": 8.47, "B2GP-PLYP-D3(BJ)": 8.67}, {"member": "Ir(hfac)(CO)2", "ωB97M-V": 8.92, "PBE0-D3(BJ)": 8.98, "r²SCAN-D4": 9.02, "B2GP-PLYP-D3(BJ)": 9.25}], "agreement": {"margin": 0.05, "all methods": {"on_each_member's_sign": {"agree": 3, "disagree": 0}, "on_each_pair's_order": {"agree": 3, "disagree": 0}}, "PBE0-D3(BJ) against ωB97M-V": {"on_each_member's_sign": {"agree": 3, "disagree": 0}, "on_each_pair's_order": {"agree": 3, "disagree": 0}, "mean_difference": 0.06, "mean_absolute_difference_as_percent_of_the_mean_size": 0.7, "mean_absolute_difference_in_changes_between_members_as_percent_of_their_mean_size": 1.9}, "r²SCAN-D4 against ωB97M-V": {"on_each_member's_sign": {"agree": 3, "disagree": 0}, "on_each_pair's_order": {"agree": 3, "disagree": 0}, "mean_difference": 0.103, "mean_absolute_difference_as_percent_of_the_mean_size": 1.2, "mean_absolute_difference_in_changes_between_members_as_percent_of_their_mean_size": 4.8}, "B2GP-PLYP-D3(BJ) against ωB97M-V": {"on_each_member's_sign": {"agree": 3, "disagree": 0}, "on_each_pair's_order": {"agree": 3, "disagree": 0}, "mean_difference": 0.293, "mean_absolute_difference_as_percent_of_the_mean_size": 3.5, "mean_absolute_difference_in_changes_between_members_as_percent_of_their_mean_size": 5.7}}}, {"quantity": "the adiabatic ionisation energy, in eV", "methods_and_checks": ["Single points in PySCF, in a triple-zeta basis with diffuse functions (quadruple zeta for CCSD(T)), on ωB97X-D3(BJ) structures, with a shared spin–orbit shift and, unless the value is vertical, zero-point energy. A member may never have been made. Each ion has the lowest form that any start reached. Other isomers weren't searched for, and may lie lower. The check that follows covers only the members that are marked as within it. On 23 measured adiabatic ionisation energies of transition metals' compounds (small oxides, carbonyls, Cp compounds and three monofluorides), ωB97M-V is off by a mean of 0.22 eV (2.9%), which passes the limit of 5% that was set beforehand, as do its trends."], "members": [{"member": "Ir(hfac)", "ωB97M-V": 7.8, "PBE0-D3(BJ)": 7.88, "r²SCAN-D4": 7.96, "B2GP-PLYP-D3(BJ)": 8.08}, {"member": "Ir(hfac)(CO)", "ωB97M-V": 8.21, "PBE0-D3(BJ)": 8.31, "r²SCAN-D4": 8.4, "B2GP-PLYP-D3(BJ)": 8.54}, {"member": "Ir(hfac)(CO)2", "ωB97M-V": 8.65, "PBE0-D3(BJ)": 8.8, "r²SCAN-D4": 8.9, "B2GP-PLYP-D3(BJ)": 9.08}], "agreement": {"margin": 0.05, "all methods": {"on_each_member's_sign": {"agree": 3, "disagree": 0}, "on_each_pair's_order": {"agree": 3, "disagree": 0}}, "PBE0-D3(BJ) against ωB97M-V": {"on_each_member's_sign": {"agree": 3, "disagree": 0}, "on_each_pair's_order": {"agree": 3, "disagree": 0}, "mean_difference": 0.11, "mean_absolute_difference_as_percent_of_the_mean_size": 1.3, "mean_absolute_difference_in_changes_between_members_as_percent_of_their_mean_size": 8.2}, "r²SCAN-D4 against ωB97M-V": {"on_each_member's_sign": {"agree": 3, "disagree": 0}, "on_each_pair's_order": {"agree": 3, "disagree": 0}, "mean_difference": 0.2, "mean_absolute_difference_as_percent_of_the_mean_size": 2.4, "mean_absolute_difference_in_changes_between_members_as_percent_of_their_mean_size": 10.6}, "B2GP-PLYP-D3(BJ) against ωB97M-V": {"on_each_member's_sign": {"agree": 3, "disagree": 0}, "on_each_pair's_order": {"agree": 3, "disagree": 0}, "mean_difference": 0.347, "mean_absolute_difference_as_percent_of_the_mean_size": 4.2, "mean_absolute_difference_in_changes_between_members_as_percent_of_their_mean_size": 17.6}}}, {"quantity": "the adiabatic electron affinity, in eV", "methods_and_checks": ["Single points in PySCF, in a triple-zeta basis with diffuse functions (quadruple zeta for CCSD(T)), on ωB97X-D3(BJ) structures, with a shared spin–orbit shift and, unless the value is vertical, zero-point energy. A member may never have been made. Each ion has the lowest form that any start reached. Other isomers weren't searched for, and may lie lower. The check that follows covers only the members that are marked as within it. On 36 measured adiabatic electron affinities of transition metals' compounds (mostly oxides and carbonyls, with only two halides), ωB97M-V is off by a mean of 0.20 eV (9.8%), which passes the limit of 12% that was set beforehand, as do its trends."], "members": [{"member": "Ir(hfac)", "note": "In ωB97M-V, Ir(hfac)⁻ is a mixture of spins (⟨S²⟩ is 1.35, against 0.75 for a pure doublet), and no energy is corrected for that.", "ωB97M-V": 1.75, "PBE0-D3(BJ)": 1.79, "r²SCAN-D4": 1.87, "B2GP-PLYP-D3(BJ)": 1.47}, {"member": "Ir(hfac)(CO)", "ωB97M-V": 2.44, "PBE0-D3(BJ)": 2.45, "r²SCAN-D4": 2.56, "B2GP-PLYP-D3(BJ)": 2.63}, {"member": "Ir(hfac)(CO)2", "ωB97M-V": 2.04, "PBE0-D3(BJ)": 2.16, "r²SCAN-D4": 2.26, "B2GP-PLYP-D3(BJ)": 2.05}], "agreement": {"margin": 0.05, "all methods": {"on_each_member's_sign": {"agree": 3, "disagree": 0}, "on_each_pair's_order": {"agree": 3, "disagree": 0}}, "PBE0-D3(BJ) against ωB97M-V": {"on_each_member's_sign": {"agree": 3, "disagree": 0}, "on_each_pair's_order": {"agree": 3, "disagree": 0}, "mean_difference": 0.0567, "mean_absolute_difference_as_percent_of_the_mean_size": 2.7, "mean_absolute_difference_in_changes_between_members_as_percent_of_their_mean_size": 15.9}, "r²SCAN-D4 against ωB97M-V": {"on_each_member's_sign": {"agree": 3, "disagree": 0}, "on_each_pair's_order": {"agree": 3, "disagree": 0}, "mean_difference": 0.153, "mean_absolute_difference_as_percent_of_the_mean_size": 7.4, "mean_absolute_difference_in_changes_between_members_as_percent_of_their_mean_size": 14.5}, "B2GP-PLYP-D3(BJ) against ωB97M-V": {"on_each_member's_sign": {"agree": 3, "disagree": 0}, "on_each_pair's_order": {"agree": 3, "disagree": 0}, "mean_difference": -0.0267, "mean_absolute_difference_as_percent_of_the_mean_size": 7.7, "mean_absolute_difference_in_changes_between_members_as_percent_of_their_mean_size": 68.1}}}, {"quantity": "the peak of the total cross section for ionisation by electrons, in Å²", "methods_and_checks": ["The binary-encounter-Bethe (BEB) model, on PySCF's Hartree–Fock orbitals with its threshold moved to DFT's ionisation energy, or on G₀W₀'s levels from ωB97X-D3(BJ). Both have core potentials beyond Ne. On 1 measured peak cross section of a transition metal's compound, BEB on Hartree–Fock's levels is off by 0.30 Å² (2.0%), but that is too few to judge."], "members": [{"member": "Ir(hfac)", "BEB on Hartree–Fock's levels": 21.4, "BEB on G₀W₀'s levels": 25.9}, {"member": "Ir(hfac)(CO)", "BEB on Hartree–Fock's levels": 22.9, "BEB on G₀W₀'s levels": 27.7}, {"member": "Ir(hfac)(CO)2", "BEB on Hartree–Fock's levels": 24.6, "BEB on G₀W₀'s levels": 29.7}], "agreement": {"BEB on G₀W₀'s levels against BEB on Hartree–Fock's levels": {"on_each_member's_sign": {"agree": 3, "disagree": 0}, "on_each_pair's_order": {"agree": 3, "disagree": 0}, "mean_difference": 4.8, "mean_absolute_difference_as_percent_of_the_mean_size": 20.9, "mean_absolute_difference_in_changes_between_members_as_percent_of_their_mean_size": 18.7}}}, {"quantity": "the mean static electronic polarisability, in Å³", "methods_and_checks": ["ωB97M-V without its VV10 term, in PySCF, with all electrons in x2c-TZVPPall and diffuse functions. The polarisability is the electronic part alone, from the dipole in small static fields. The check that follows covers only the members that are marked as within it. On 16 measured polarisabilities (of hydrides, halides, three metallocenes and OsO4), ωB97M-V is off by a mean of 0.31 Å³ (3.6%), which passes the limit of 6% that was set beforehand, as do its trends."], "members": [{"member": "Ir(hfac)", "ωB97M-V": 17.3}, {"member": "Ir(hfac)(CO)", "ωB97M-V": 19.4}, {"member": "Ir(hfac)(CO)2", "ωB97M-V": 21.0}]}]}